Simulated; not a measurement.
{"property": "core-level binding energies and their shifts (XPS)", "surface": "bare Cu₂O(111)", "species": "SiMe3Cl (chlorotrimethylsilane), after a reaction on the surface. It is split into C3H9Si (bonded to the surface's Cu and O) and Cl (bonded to the surface's Cu). Within the adsorbate 1 Si–Cl bond opened.", "structure_from": "r²SCAN+rVV10 in our DFT code relaxed it, after a search with a learned potential. That search was for the whole adsorbate and met this product on the way, so other products may lie lower, and the barrier to it wasn't calculated. In that functional it lies at -2.09 eV from the clean slab and the free adsorbate.", "series": ["Core levels of the products of the adsorption of trimethylsilyl compounds, Me3SiX, on bare Cu₂O(111), changing the group X", "Core levels of the products of the adsorption of the methylchlorosilanes on bare Cu₂O(111), changing the number of Cl", "Core levels of the products of the adsorption of SiMe3Cl on bare oxides, changing the oxide"], "slab": "The slab was cut from the bulk crystal, with 4 trilayers, of which the lowest 2 are held. Its back is bare and relaxed. Here its cell has 32 O, 64 Cu, Si, 3 C, 9 H and Cl in all, on 1.24 nm², which makes 0.81 of the added species per nm². This is the stoichiometric face, whose singly bonded Cu have sunk sideways, 1.6 Å from their sites, and move easily. A face without them may be more stable, and wasn't tried. The clean face is metastable, as a rearranged form of a slab of 96 atoms lies about 0.1 eV lower in r²SCAN+rVV10.", "definition": "A binding energy is the energy that takes one electron out of that atom's core shell, with the other electrons relaxed and the nuclei held, as in the main line of an X-ray photoelectron spectrum (XPS). It counts from the clean face's vacuum level, with the substrate's own lines held where they are on the clean face, as spectra are aligned in practice. A measured spectrum counts from the sample's Fermi level, and so lies several eV lower, so it's the distances between the lines here, the substrate's included, that compare with one. A shift is this line less the other, so that a positive one is a higher binding energy. Its initial-state part is the change in the depth of the shell's Kohn–Sham level without a hole, and its final-state part is the rest, which is negative where the hole is better screened. Satellites, multiplets and vibrations are left out.", "method": "Plane-wave PAW DFT in VASP 6.6.1, in r²SCAN, HSE06 and PBEsol, all on that one structure, with a cutoff of 450 eV, real-space projectors, Gaussian smearing of 0.05 eV, the Γ point, and the Coulomb kernel cut off across the vacuum. The PAW files are O, Cu, Si_GW, C, H and Cl_GW. Each energy is the difference of two self-consistent total energies, with and without the hole (ΔSCF). The hole is spherical and has no spin, and the rest of the core is frozen. The runs have no spin. The electron leaves the slab. Our own classical correction turns the thin slab, with a hole in every cell, into a thick solid with one hole. It treats the hole as a charge in a layered dielectric (after Komsa and Pasquarello, Phys. Rev. Lett. 110, 095505, 2013), whose permittivity is the slab's own answer to a field in r²SCAN. With a hole the bands' fillings are held, with few or no empty bands, so VASP's warnings of too few bands and of their order are expected. The energy is minimised until a step gains under 3 meV, or for at most 16 steps (twice, if those still gain over 30), in PBEsol from the ground state's orbitals, and then in each other functional from the last one's. That aims at the state which grows out of the ground state, though where the hole pulls an empty level down, electrons can drift into it. Charges are Bader's, from critic2, and count the hole's own. They're only a rough guide to a shift, since a hole makes its atom's basin swell, and the border between two atoms of one element moves easily. So a species' gain of Bader electrons overstates what the hole draws from the slab, most of all where its atom is bonded to the surface. A bond here is a distance within about 0.4 Å of the sum of two covalent radii. For H that is 0.3 Å, so a line's fragment may be named without an H that bridges to the surface.", "scale": "The calculation gives only differences, so each functional is made to match one measured line of each element, which no shift depends on: Si 2p3/2 at 107.1 eV in SiH4 gas (our estimate from the 107.3 eV that Ozaki et al., 2016 give for Si 2p, which we take for the doublet's centre); Cl 2p3/2 at 207.39 eV in HCl gas (as given by Beach, 1985); C 1s at 290.84 eV in CH4 gas (as given by Wang and Chong, 2025); Cu 2p3/2 at 932.7 eV from the Fermi level in copper (as given by the X-Ray Data Booklet), with HSE06 made to match r²SCAN on Cu(hfac)(vtms) gas instead; O 1s at 539.9 eV in H2O gas (as given by Ozaki et al., 2016). ", "known_errors": "Our lab check was on OH, water and small molecules on oxides, half of them on TiO₂. r²SCAN missed 14 measured shifts between two lines of one element in one sample by 0.30 eV on average, or 11% of their mean size (HSE06 by 0.31 eV and PBEsol by 0.29 eV), and by 1.1 at most, and had the right sign in 14 of the 14 of 0.2 eV or more. It missed 4 distances between lines of unlike elements by 0.34 eV on average, or 0.16% (HSE06 by 0.26 eV and PBEsol by 0.53 eV), and by 0.5 at most. That met our own marks. It had no case like this one, with such a species on this sort of substrate, so these values' errors may be larger. A transition metal's own line in a compound is less sure: r²SCAN missed 6 measured shifts of Ti, Cr, Fe and Co between gases by 0.45 eV on average, or 18% (HSE06 by 0.30 eV). The scale of Cu is set in a metallic crystal, and carries over to other materials less well. On such scales r²SCAN's binding energies of gases were off from measurements by -0.1 to +0.1 eV for Sn, -1.2 to -0.3 eV for Ti, -1.1 to -0.3 eV for Cr, +0.3 to +0.4 eV for Fe and +0.2 to +0.9 eV for Co (at most 0.3%), and no other element was tested. A distance between such a line and another element's has that error too, and shifts between like compounds should be surer. On the molecules by which we chose the PAW files, r²SCAN's shifts differed on average from those of all-electron PySCF, whose whole core relaxes, by 0.18 eV for Si (7%; 6 molecules; 0.11 eV in the final-state part alone), 0.09 eV for Cl (3%; 7 molecules; 0.03 eV in the final-state part alone), 0.05 eV for C (1%; 10 molecules; 0.03 eV in the final-state part alone), 0.09 eV for Cu (16%; 3 molecules; 0.10 eV in the final-state part alone) and 0.03 eV for O (2%; 8 molecules; 0.05 eV in the final-state part alone). In tests on a few insulators and semiconductors, a line moved by 0.03 eV on average and 0.16 at most with the holes twice as far apart, at the same coverage (21 holes, in PBEsol); by 0.03 eV on average and 0.10 at most with a thicker slab (9 holes, in PBEsol); by 0.01 eV on average and 0.08 at most with a finer k-mesh (15 holes, in PBEsol); by 0.03 eV on average and 0.13 at most with a cutoff of 600 eV and exact projectors (9 holes, in r²SCAN). Between our thin slabs of one compound, the distance of the substrate's own lines from each other varies by up to about 0.4 eV (0.7 in SrTiO₃). No shift of a surface species from a free molecule was checked against measurements, and such a one also has the error of the face's vacuum level. The lines are for this coverage, and include the field of the species in the other cells. In three PBEsol tests outside metals, a quarter of the coverage moved a line by 0.14 to 0.37 eV, or 14 to 27% of the species' change to the vacuum level. A line also depends on its structure: bonds 0.02 Å shorter moved one molecule's Hf 4f by 0.22 eV.", "doubts_on_the_structure": ["Its slab is in a rearranged form, 0.1 eV below that of the clean face whose lines are given here, and its energy counts from that lower one."], "substrate": {"about": "Its own lines are of a hole on one atom near the clean slab's middle, which is only 4 Å under its outermost atoms, moved by their initial-state shifts to the mean of that element's atoms there.", "binding_energy_eV": {"Cu 2p3/2": {"r²SCAN": 937.39, "HSE06": 937.46, "PBEsol": 937.4}, "O 1s": {"r²SCAN": 535.73, "HSE06": 535.67, "PBEsol": 536.01}}, "standard_deviation_of_those_atoms'_levels_in_r²SCAN_eV": {"Cu": 0.1, "O": 0.0}, "electronic_permittivity_in_the_slab's_middle_in_r²SCAN": 9.6, "change_of_the_vacuum_level_from_the_clean_face's_in_r²SCAN_eV": -0.51}, "lines": [{"line": "Si 2p3/2", "atom": "Si1", "which_is": "Si in C3H9Si, bonded to 3 C, and to O of the surface", "atoms_like_it_with_itself": 1, "bond_lengths_ang": {"C": [1.85, 1.85, 1.88], "surface O": [1.69]}, "height_over_the_clean_face's_outermost_heavy_atom_ang": 1.6, "binding_energy_eV": {"r²SCAN": 106.29, "HSE06": 106.34, "PBEsol": 106.23}, "shifts": [{"from": "free SiMe3Cl's Si bonded to 3 C and Cl", "eV": {"r²SCAN": -0.62, "HSE06": -0.61, "PBEsol": -0.67}, "initial-state_part_in_r²SCAN_eV": 0.85, "final-state_part_in_r²SCAN_eV": -1.47}], "in_r²SCAN": {"bader_charge_without_and_with_the_hole_e": [2.88, 2.18], "species'_gain_of_bader_electrons_with_the_hole": 0.32, "correction_for_the_hole's_images_already_included_eV": 2.65}}, {"line": "Cl 2p3/2", "atom": "Cl2", "which_is": "Cl, bonded to Cu of the surface", "atoms_like_it_with_itself": 1, "bond_lengths_ang": {"surface Cu": [2.1]}, "height_over_the_clean_face's_outermost_heavy_atom_ang": 1.3, "binding_energy_eV": {"r²SCAN": 203.12, "HSE06": 203.05, "PBEsol": 203.2}, "shifts": [{"from": "free SiMe3Cl's Cl bonded to Si", "eV": {"r²SCAN": -2.2, "HSE06": -2.25, "PBEsol": -2.12}, "initial-state_part_in_r²SCAN_eV": 0.09, "final-state_part_in_r²SCAN_eV": -2.29}], "in_r²SCAN": {"bader_charge_without_and_with_the_hole_e": [-0.6, 0.03], "species'_gain_of_bader_electrons_with_the_hole": 0.33, "correction_for_the_hole's_images_already_included_eV": 2.46}}, {"line": "C 1s", "atom": "C3", "which_is": "C in C3H9Si, bonded to 3 H and Si, and to Cu of the surface", "atoms_like_it_with_itself": 1, "bond_lengths_ang": {"H": [1.09, 1.11, 1.11], "Si": [1.88], "surface Cu": [2.31]}, "height_over_the_clean_face's_outermost_heavy_atom_ang": 1.5, "binding_energy_eV": {"r²SCAN": 289.7, "HSE06": 289.81, "PBEsol": 289.68}, "shifts": [{"from": "free SiMe3Cl's C bonded to 3 H and Si", "eV": {"r²SCAN": -0.45, "HSE06": -0.35, "PBEsol": -0.52}, "initial-state_part_in_r²SCAN_eV": 1.61, "final-state_part_in_r²SCAN_eV": -2.06}], "in_r²SCAN": {"bader_charge_without_and_with_the_hole_e": [-0.75, -1.42], "species'_gain_of_bader_electrons_with_the_hole": 0.23, "correction_for_the_hole's_images_already_included_eV": 2.54}}, {"line": "C 1s", "atom": "C4", "which_is": "C in C3H9Si, bonded to 3 H and Si", "atoms_like_it_with_itself": 2, "bond_lengths_ang": {"H": [1.09, 1.09, 1.09], "Si": [1.85]}, "height_over_the_clean_face's_outermost_heavy_atom_ang": 2.2, "binding_energy_eV": {"r²SCAN": 289.17, "HSE06": 289.18, "PBEsol": 289.19}, "shifts": [{"from": "free SiMe3Cl's C bonded to 3 H and Si", "eV": {"r²SCAN": -0.98, "HSE06": -0.99, "PBEsol": -1.01}, "initial-state_part_in_r²SCAN_eV": 0.51, "final-state_part_in_r²SCAN_eV": -1.49}], "in_r²SCAN": {"bader_charge_without_and_with_the_hole_e": [-0.85, -1.47], "species'_gain_of_bader_electrons_with_the_hole": 0.17, "range_of_the_like_atoms'_initial-state_shifts_from_this_one_eV": [0.0, 0.21], "correction_for_the_hole's_images_already_included_eV": 2.74}}, {"line": "Cu 2p3/2", "atom": "Cu5", "which_is": "surface Cu bonded to O, and to C of the species", "atoms_like_it_with_itself": 1, "bond_lengths_ang": {"O": [1.91], "species C": [2.31]}, "height_over_the_clean_face's_outermost_heavy_atom_ang": -0.7, "binding_energy_eV": {"r²SCAN": 937.78, "HSE06": 937.93, "PBEsol": 937.75}, "shifts": [{"from": "the substrate's own line", "eV": {"r²SCAN": 0.38, "HSE06": 0.46, "PBEsol": 0.36}, "initial-state_part_in_r²SCAN_eV": -0.41, "final-state_part_in_r²SCAN_eV": 0.79}], "in_r²SCAN": {"bader_charge_without_and_with_the_hole_e": [0.47, 1.01], "correction_for_the_hole's_images_already_included_eV": 2.25}}, {"line": "O 1s", "atom": "O6", "which_is": "surface O bonded to 3 Cu, and to Si of the species", "atoms_like_it_with_itself": 1, "bond_lengths_ang": {"Cu": [1.9, 1.91, 1.96], "species Si": [1.69]}, "height_over_the_clean_face's_outermost_heavy_atom_ang": 0.0, "binding_energy_eV": {"r²SCAN": 536.94, "HSE06": 536.93, "PBEsol": 537.09}, "shifts": [{"from": "the substrate's own line", "eV": {"r²SCAN": 1.21, "HSE06": 1.26, "PBEsol": 1.08}, "initial-state_part_in_r²SCAN_eV": 0.48, "final-state_part_in_r²SCAN_eV": 0.73}], "in_r²SCAN": {"bader_charge_without_and_with_the_hole_e": [-1.38, -0.88], "correction_for_the_hole's_images_already_included_eV": 2.37}}, {"line": "Cu 2p3/2", "atom": "Cu7", "which_is": "surface Cu bonded to O, and to Cl of the species", "atoms_like_it_with_itself": 1, "bond_lengths_ang": {"O": [1.85], "species Cl": [2.1]}, "height_over_the_clean_face's_outermost_heavy_atom_ang": -0.7, "binding_energy_eV": {"r²SCAN": 937.66, "HSE06": 937.73, "PBEsol": 937.66}, "shifts": [{"from": "the substrate's own line", "eV": {"r²SCAN": 0.27, "HSE06": 0.27, "PBEsol": 0.26}, "initial-state_part_in_r²SCAN_eV": -0.03, "final-state_part_in_r²SCAN_eV": 0.3}], "in_r²SCAN": {"bader_charge_without_and_with_the_hole_e": [0.49, 1.05], "correction_for_the_hole's_images_already_included_eV": 2.24}}], "agreement_of_the_functionals": {"shifts_whose_sign_they_agree_on": 7, "shifts_whose_sign_they_disagree_on": 0, "their_mean_span": "0.10 eV, or 11% of the shifts' mean size"}, "clean_face's_top_atoms'_binding_energies_in_r²SCAN_eV": ["O bonded to 3 Cu, 0.0 Å deep: 535.11", "Cu bonded to 2 O, 0.7 Å deep: 937.66", "O bonded to 4 Cu, 1.1 Å deep: 536.13", "Cu bonded to O, 1.2 Å deep: 937.54", "O bonded to 4 Cu, 2.5 Å deep: 535.58"], "structure": {"about": "In Å, with z along the outward normal. The atoms with lines are numbered, and the rest of the species and the slab's nearest atoms follow.", "cell_ang": [[11.965, 0.0, 0.0], [-5.982, 10.362, 0.0], [0.0, 0.0, 23.0]], "atoms": ["Si1 0.00 0.00 0.00", "Cl2 3.83 0.01 -0.31", "C3 -1.84 0.37 -0.15", "C4 0.79 1.57 0.57", "Cu5 -2.59 0.20 -2.32", "O6 0.49 -0.41 -1.57", "Cu7 3.80 0.68 -2.31", "C 0.33 -1.47 1.08", "H -0.02 -1.31 2.10", "H -0.17 -2.36 0.69", "H 1.40 -1.67 1.11", "H -2.43 -0.50 -0.52", "H -2.32 0.63 0.80", "H -1.97 1.28 -0.78", "H 0.51 2.41 -0.08", "H 0.42 1.81 1.58", "H 1.88 1.51 0.61", "O 3.97 0.94 -4.13", "Cu -0.66 -1.62 -2.49", "O -2.06 0.98 -3.98", "Cu 2.01 -1.33 -2.27", "Cu 1.06 1.08 -2.69", "Cu -5.10 0.32 -2.32", "Cu -3.67 -2.08 -2.37", "Cu -3.50 0.08 -4.77", "O 0.85 2.98 -2.69", "Cu 2.41 0.15 -4.73", "Cu 5.11 -1.88 -2.23", "Cu -0.76 3.83 -2.38", "Cu 5.53 3.12 -2.19", "Cu 5.46 0.03 -4.76", "Cu -3.63 3.33 -2.30", "O 6.99 2.12 -2.68", "Cu 2.58 3.52 -2.36", "O -5.20 -1.38 -1.71", "Cu -0.56 0.18 -4.70", "O -2.02 -2.87 -2.69", "Cu 4.03 2.67 -4.75", "O 3.41 -2.49 -2.69", "O -2.32 4.39 -1.64", "O 4.13 4.05 -1.59"]}, "run_times": ["the ground state of a slab in VASP, in PBEsol and then r²SCAN and then HSE06, with its answer to a field (110 atoms): 3,434 s on 16 vCPUs (AMD EPYC).", "a core hole of a slab in VASP, in PBEsol and then r²SCAN and then HSE06, 7 runs (110 atoms): 1,590 to 2,585 s each on 16 vCPUs (AMD EPYC, Intel Xeon)."]}